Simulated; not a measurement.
{"formula": "LaZrIr2Zn", "space_group": "I-4m2", "property": "Mössbauer parameters", "of": {"nucleus": "193Ir"}, "method": {"name": "r²SCAN", "program": "our DFT code", "known_error": "These runs use's own PAW data, which differ from the ground state's."}, "notes": ["Spin–orbit coupling is left out, which can move the gradients at and beside Ir. In our tests it moved some heavy elements' by next to nothing, and Bi's in Bi₂Se₃ by over half."], "values": {"sites": {"Ir": {"isomer_shift_mm_per_s": 2.1, "quadrupole_splitting_mm_per_s": -3.91, "Vzz_1e21_V_per_m2": -24.0, "asymmetry": 0.58, "Vzz_axis": "along c (towards a neighbouring Ir)"}}}, "structure": {"cell": {"a": 4.141, "c": 11.967}, "sites": [["La", "2a", 0, 0, 0], ["Zr", "2c", 0, 0.5, 0.25], ["Ir", "4e", 0, 0, 0.3906], ["Zn", "2d", 0, 0.5, 0.75]], "relaxed_in": "r²SCAN", "starting_structure": "a calculated one from the Alexandria database"}, "ground_state": {"method": "r²SCAN", "program": "our DFT code", "energy_above_hull_meV_per_atom": 56, "magnetic_order": "none"}, "repeats": [{"of": "a Mössbauer calculation", "report": ["Mössbauer parameters of ¹⁹³Ir, by VASP in r²SCAN, for the crystal at rest and without moments. Every atom is held where it was in our DFT code's calculation of the quadrupole splitting.", "Ir: quadrupole splitting −4.87 mm/s, from Vzz = −30.7 along c (towards a neighbouring Ir) and η = 0.42.", "Vzz is in 10²¹ V/m², and the splitting is for Q = +751 mb.", "Spin–orbit coupling is left out, which can move the gradients at and beside Ir.", "By ABINIT in r²SCAN, with every atom held where it was in our DFT code's calculation, the isomer shift of ¹⁹³Ir is +1.99 mm/s at Ir. ABINIT freezes the core electrons, so it has a straight-line calibration of its own, which misses 7 measured sites by 0.18 mm/s on average.", "ABINIT's shift is for our DFT code's structure, and comes from a line of its own, fitted to nearly the same measured crystals. The number of sites follows from the structure, which the repeat holds, so it isn't checked.", "In our repeats of about 150 crystals, VASP's gradients of over 10²¹ V/m² at Os to Hg differed in size from those of our DFT code by a median 19%, and were the larger four times in five."]}], "notes_on_the_results": {"notes": ["The parameters are for atoms at rest. Velocities are for the γ ray of 73 keV. The splitting has the sign of eQVzz, for the ground level's tabulated quadrupole moment Q of +751 mb (Stone, IAEA, INDC(NDS)-0833, 2021).", "By Löwdin's projections in our DFT code, Ir's d orbitals hold 8.19 electrons, and dxy + dx²−y² − (dxz + dyz)/2 − dz² is +0.14, with z along the axis of Vzz. These counts move charge from anions to cations, so they compare only between sites with like neighbours, and to about 0.03 electron. A positive imbalance makes Vzz more positive, but uneven p orbitals, which aren't counted, often outweigh it.", "The isomer shift is against Ir metal, from the density at the nucleus by a straight line that is fitted to the measured shifts of 7 sites. So few sites make the known error itself unsure, and five of them are complex ions, which we calculated in salts of our own choice."]}, "run_times": {"this_property": ["Our DFT code, r²SCAN single point with electric field gradients (5 atoms, 4,000 k-points): 56 s on 4 vCPUs (Intel Xeon).", "Our DFT code, r²SCAN single point with electric field gradients on a coarser k-mesh as a check (5 atoms, 1,944 k-points): 19 s on 4 vCPUs (Intel Xeon).", "Our DFT code, r²SCAN single point (5 atoms, 864 k-points): 22 s on 4 vCPUs (AMD EPYC).", "Together these used 6.5 vCPU-minutes."]}}